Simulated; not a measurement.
{"formula": "Mn3FeO8", "space_group": "R-3m", "property": "band gap", "method": {"name": "HSE06, without phonons or spin–orbit coupling", "program": "dft", "known_error": "In our tests on 44 magnetic insulators of 3d metals, HSE06 missed the measured gap, mostly an edge of absorption, by 0.7 eV on average, and was usually too wide."}, "notes": ["The least direct gap is taken within one spin.", "HSE06's band edges were sought on its k-mesh, at points where the ground state's bands lie at or near their edges, and where its own levels pointed to a narrower gap. So a place that symmetry doesn't fix is usually taken from those bands, and is only rough.", "Excitations within a partly filled d shell can absorb light far below this gap.", "Coordinates of k are in the reciprocal axes of the conventional cell.", "The remaining notes are on the crystal's structure and ground state.", "r²SCAN+U+rVV10 can choose the wrong magnetic order, or give one to a crystal that really has none."], "caution": "The crystal's structure or ground state is in some doubt; see the notes after the results.", "values": {"band_gap_eV": 2.82, "gap_type": "between opposite spins", "valence_top_at": "zone-boundary point k = (0, 0.5, 1)", "conduction_bottom_at": "zone-boundary point k = (0, 0.5, 1)", "least_direct_gap_eV": 3.08, "least_direct_gap_at": "near k = (0, 0.45, 0.9)", "sizes_of_the_largest_moments_within_atomic_spheres_μB": {"Mn": 2.69, "Fe": 1.95}}, "structure": {"cell": {"a": 5.709, "c": 13.243}, "sites": [["Mn", "9d", 0.5, 0, 0.5], ["Fe", "3b", 0, 0, 0.5], ["O", "6c", 0, 0, 0.238], ["O", "18h", 0.1675, 0.8325, 0.0951]], "relaxed_in": "r²SCAN+U+rVV10 (U = 1.7 eV on Mn and 2.5 eV on Fe)", "starting_structure": "a calculated one from the Alexandria database"}, "ground_state": {"method": "r²SCAN+U+rVV10", "program": "dft", "energy_above_hull_meV_per_atom": 147, "band_gap_eV": 1.54, "magnetic_order": "ferromagnetic", "kind_of_order_is_decided_in_this_method": false}, "notes_on_the_results": {"notes": ["The valence top is in the minority spin, and the conduction bottom in the other.", "The remaining notes are on the crystal's structure and ground state.", "Another structure of this formula, one from the Materials Project in space group P6_3mc, lies 32 meV per atom below the crystal.", "The magnetic order is undecided, since the lowest states are too close to rank with confidence.", "The gap depends on the order: in r²SCAN+U+rVV10 and on the same k-points, another state, with opposed spins and no net moment, has a gap that is 0.23 eV wider."]}, "run_times": {"this_property": ["HSE06 single point with band energies (12 atoms, 60 k-points, bands at 5 k-points, spin-polarised): 31 s on 16 vCPUs (AMD EPYC)."]}}